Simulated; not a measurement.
{"formula": "Hg4Br", "space_group": "C2/m", "property": "orbital make-up of the electronic states", "method": {"name": "r²SCAN+rVV10, with Löwdin's projections of the states", "program": "our DFT code", "known_error": "In our tests on 61 crystals, our DFT code and VASP agreed within 0.05 eV on a centre and 1 point on a share nine times in ten, but another choice of orbitals often changes a share by 10 to 60% of itself, and typically moves a centre by 0.1 eV, or by 0.3 for an early metal's d and 0.7 for a metal's p."}, "notes": ["Our DFT code projects the states on free atoms' orbitals, made orthogonal by Löwdin's method, and our own script averages over energy, so counts and shares are approximate.", "A shell's centre is the mean energy of the middle 80% of its filled states, over all its element's atoms, and its marks are the means around their 10% and 90% points. Its count includes its share of the bonds, so a formally empty shell has one too.", "Energies are from the Fermi level, and states are counted down to −17 eV. A shell may have gaps between its marks, so its centre is a mean and needn't be a level. Weight in a distant band can pull a mark far out, and the centre too.", "Densities of states are of both spins, and are converged to about 5%, except beside narrow peaks and in dips. Those at the Fermi level are averaged over about 0.1 eV, so beside a steep edge they take in its tail.", "These states are calculated without spin–orbit coupling, which would split Br 4p and Hg 5d."], "caution": "Some of these results are doubtful; see the notes after them.", "values": {"filled_shells": {"Hg 5d": {"electrons_per_atom": 10.0, "centre_eV": -6.99, "lower_mark_eV": -7.9, "upper_mark_eV": -6.1}, "Br 4p": {"electrons_per_atom": 5.7, "centre_eV": -3.15, "lower_mark_eV": -5.5, "upper_mark_eV": -1.8}}, "states_at_the_fermi_level_per_eV_per_atom": 0.23, "mean_states_per_eV_per_atom_in_ranges_from_the_fermi_level": {"−1.5 to 0 eV": 0.24, "−0.3 to 0 eV": 0.18, "0 to 0.3 eV": 0.25, "0 to 1.5 eV": 0.2}, "shares_at_the_fermi_level_percent": {"Br 4p": 9, "Hg 5d": 4, "the rest": 87}, "states_at_the_fermi_level_per_eV_per_atom_of_its_element": {"Hg 5d": 0.011, "Br 4p": 0.1}}, "structure": {"cell": {"a": 11.887, "b": 5.256, "c": 4.682, "beta": 112.9}, "sites": [["Hg", "4i", 0.2167, 0, 0.8166], ["Hg", "4i", 0.3895, 0, 0.5365], ["Br", "2a", 0, 0, 0]], "relaxed_in": "r²SCAN+rVV10", "starting_structure": "a calculated one from the Alexandria database"}, "ground_state": {"method": "r²SCAN+rVV10", "program": "our DFT code", "energy_above_hull_meV_per_atom": 14, "magnetic_order": "none"}, "notes_on_the_results": {"notes": ["Within 1.5 eV of the Fermi level the density of states, per eV and atom and averaged over about 0.1 eV, is highest (0.46) at the lower end of that range. Within 1.5 eV of the Fermi level it is lowest (0.12) at +0.80 eV.", "The rest of the states lies in shells that aren't named, such as most elements' outer s, or in no orbital, as between the atoms. At the Fermi level it is so large that the named shells are a poor description. Most metals' empty p shells aren't projected on, so their neighbours' counts and shares take in part of that weight.", "The remaining notes are on the crystal's structure and ground state.", "The crystal's relaxation began in space group P2/c with 10 atoms in the primitive cell, and ended within 0.03 Å of the higher symmetry of space group C2/m."]}, "run_times": {"this_property": ["Our DFT code, r²SCAN+rVV10 single point with density of states (5 atoms, 8×8×8 k-mesh, 2,940-point k-mesh for the density of states): 37 s on 16 vCPUs (Intel Xeon)."]}}